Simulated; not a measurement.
{"formula": "C10H12N2O5", "space_group": "P2_1", "property": "effective masses", "method": {"name": "r²SCAN+rVV10 without spin–orbit coupling or phonons, as the bare bands' conductivity masses, averaged over each edge's carriers at 300 K", "program": "The DFT code and BoltzTraP2 26.3.1"}, "notes": ["A carrier's mass is the harmonic mean over directions.", "The distance to the next band is the least at one k-point, among the states within 0.1 eV of the edge.", "Coordinates of k are in the reciprocal axes of the conventional cell.", "The remaining notes are on the crystal's structure and ground state.", "In a crystal of molecules, the gap in r²SCAN+rVV10 was typically 35 to 45% narrower than by G₀W₀ in our tests."], "caution": "Some of these results are doubtful; see the notes after them.", "values": {"electron_mass_mₑ": 6.2, "electron_masses_by_direction_mₑ": {"at 2° from a": 4.1, "along b": 4.6, "at 2° from the normal to the ab plane": 39}, "electron_density_of_states_mass_mₑ": 5.6, "effective_density_of_conduction_states_at_300_K_per_cm3": 3.3e+20, "conduction_bottom_at": "Γ", "distance_to_the_next_conduction_band_eV": 0.09, "hole_mass_mₑ": 4.7, "hole_masses_by_direction_mₑ": {"along b": 2.5, "at 4° from a": 5.1, "at 4° from the normal to the ab plane": 25}, "hole_density_of_states_mass_mₑ": 5.8, "effective_density_of_valence_states_at_300_K_per_cm3": 3.5e+20, "valence_top_at": "near k = (0.43, 0, −0.13)", "distance_to_the_next_valence_band_eV": 0.02}, "structure": {"cell": {"a": 8.416, "b": 7.417, "c": 8.69, "beta": 115}, "sites": [["C", "2a", 0.0499, 0, 0.2478], ["C", "2a", 0.0727, 0.2459, 0.4801], ["C", "2a", 0.089, 0.7195, 0.6702], ["C", "2a", 0.1948, 0.5908, 0.2627], ["C", "2a", 0.2148, 0.1433, 0.5075], ["C", "2a", 0.2322, 0.7812, 0.2281], ["C", "2a", 0.3303, 0.8076, 0.1149], ["C", "2a", 0.3386, 0.897, 0.3869], ["C", "2a", 0.3323, 0.1501, 0.0854], ["C", "2a", 0.4303, 0.9832, 0.1797], ["H", "2a", 0.0794, 0.3478, 0.5713], ["H", "2a", 0.122, 0.5926, 0.3412], ["H", "2a", 0.1171, 0.5211, 0.1438], ["H", "2a", 0.2051, 0.1648, 0.0899], ["H", "2a", 0.2366, 0.8166, -0.0179], ["H", "2a", 0.3162, 0.5167, 0.3306], ["H", "2a", 0.3389, 0.1518, 0.619], ["H", "2a", 0.3084, 0.134, 0.9519], ["H", "2a", 0.3967, 0.8242, 0.5073], ["H", "2a", 0.3982, 0.5518, 0.1094], ["H", "2a", 0.443, 0.4773, 0.8275], ["H", "2a", 0.4473, 0.7905, 0.8155], ["O", "2a", 0.0618, 0.8739, 0.1446], ["O", "2a", 0.2229, 0.809, 0.6967], ["O", "2a", 0.4276, 0.3095, 0.1554], ["O", "2a", 0.454, 0.6703, 0.1403], ["O", "2a", 0.4707, 0.9866, 0.3596], ["N", "2a", 0.0932, 0.5893, 0.7869], ["N", "2a", 0.2025, 0.0188, 0.3878]], "relaxed_in": "r²SCAN+rVV10", "starting_structure": "a measured one from the Crystallography Open Database"}, "ground_state": {"method": "r²SCAN+rVV10", "program": "dft", "energy_above_hull_meV_per_atom": 240, "magnetic_order": "none"}, "notes_on_the_results": {"notes": ["HSE06 puts the valence top at zone-boundary point k = (0.5, 0, −0.5), so the holes' masses may differ from these."], "on_the_method": {"known_error": "We have no test on crystals of molecules or on bands as narrow as its electrons' and holes', whose masses depend strongly on the functional, and whose real carriers often hop as small polarons."}}, "run_times": {"this_property": ["r²SCAN+rVV10 single point with band energies, 6 runs (58 atoms, 3×3×3 k-mesh): from 13 s (bands at 2 k-points) to 2.2 min (bands at 320 k-points) on 16 vCPUs (Intel Xeon), summing to 7.0 min.", "BoltzTraP2, band interpolation and Boltzmann transport (58 atoms, 9 bands, 278 irreducible k-points): 4 s on 4 vCPUs (AMD EPYC).", "Together these used 1.9 vCPU-hours."]}}